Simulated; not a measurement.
{"formula": "Mg3As2", "space_group": "Ia-3", "property": "point defect", "of": {"defect": "Cu on Mg's site"}, "method": {"name": "r²SCAN supercell at one k-point, searched from several starting structures in PBEsol, corrected for its size, and set against HSE06's band edges", "program": "VASP 6.6.1, with our DFT code for the band edges and the permittivity, and pydefect 0.10.1 for the correction", "known_error": "Twenty-four acceptors' levels were 0.26 eV from measured ones on average, and mostly too deep, and localised holes were up to 0.8 eV too deep; formation energies were 0.5 eV off for Schottky and Frenkel pairs, nearly all in halides, and a like calculation of neutral oxygen vacancies was 0.8 eV off."}, "notes": ["Aligned by the mean electrostatic potential, HSE06's valence-band top lies 0.24 eV below r²SCAN's, and its conduction-band bottom 0.03 eV below r²SCAN's, whose gap is 1.85 eV with the supercell's settings. Unless it is said below, a deep level stays put while those edges move, so its depth changes by that edge's shift.", "Where Cu has a partly filled d or f shell, its levels are less sure, since r²SCAN misplaces such a shell.", "Each charge's spin was chosen at a k-point that splits degenerate levels, and in PBEsol unless another came close there, so a higher one may be the true one. Only the nearest neighbours are listed, so longer bonds may be left out.", "The remaining notes are on the crystal's structure and ground state.", "The gap in r²SCAN is typically 20 to 30% too narrow, by our tests."], "caution": "Some of these results are doubtful; see the notes after them.", "values": {"host_band_gap_eV": 2.05, "stable_charges": [0, -1], "further_charges_may_be_stable": true, "transition_levels": [{"charges": "0/-1", "above_valence_band_eV": 0.8, "below_conduction_band_eV": 1.25, "kind": "hole localised at the defect"}], "formation_energy_with_fermi_level_at_valence_band_top_eV": {"0": 1.21, "-1": 2.01}, "formation_energy_with_fermi_level_in_mid_gap_eV": 0.98, "growth_for_these_energies": {"favours_the_defect": "most", "chemical_potentials_from_elements_at_0_K_eV": {"Cu": 0.0, "Mg": -1.28}, "in_equilibrium_with": ["elemental Cu", "solid MgAs₄ from the Materials Project"]}, "unpaired_electrons": {"0": 1, "-1": 0}, "capture_of_a_carrier": {"charge_before": 0, "captures": "electron", "zero_phonon_line_eV": 1.25, "relaxation_energy_eV": 0.2, "mean_phonon_energy_meV": 32, "huang_rhys_factor": 6.5, "classical_barrier_to_nonradiative_capture_eV": 1.34, "emission_peak_if_radiative_eV": 1.05, "emission_width_at_300_K_eV": 0.26}}, "structure": {"cell": {"a": 12.362}, "sites": [["Mg", "48e", 0.105, 0.1357, 0.6295], ["As", "8a", 0, 0, 0], ["As", "24d", 0.2722, 0, 0.25]], "relaxed_in": "r²SCAN", "starting_structure": "a calculated one from the Materials Project"}, "ground_state": {"method": "r²SCAN", "program": "our DFT code", "energy_above_hull_meV_per_atom": 0, "magnetic_order": "none"}, "notes_on_the_results": {"notes": ["Charges from +3 to −3 were calculated, in a supercell of 80 atoms whose images lie 12.4 Å apart. There, at one mean-value k-point, away from Γ, VASP relaxed 27 defect structures with PBEsol, and then, with r²SCAN, the best at each charge that the defect held. A relaxation stops, often at its first step in the second functional, once it is predicted to gain under 4 meV more in the first or 8 meV in the second, and that gain is counted. One that runs out of steps may have up to 50 meV left. The size correction (after Kumagai and Oba) uses a static permittivity of 11.7.", "At the level (0/−1) the hole is localised on a single Cu (one with 4 As neighbours). Its energy is taken from the orbital that it empties, in the distorted cell with that orbital filled, since r²SCAN would spread it out, and moves with the valence-band top from r²SCAN to HSE06.", "At a charge of −1, it has 4 As at 2.54 to 2.63 Å and 2 Mg at 3.05 to 3.09 Å, where Mg had 4 As at 2.61 to 2.71 Å. At a charge of +1, with two unpaired electrons and 59% of the atoms' spin on one Cu and three As, it has 4 As at 2.50 to 2.55 Å, where Mg had 4 As at 2.61 to 2.71 Å. At a charge of 0 the defect has the localised hole. 54% of its orbital is on one Cu, with 22% in all on two As nearby. The Cu's 4 bonds to As, of 2.54 to 2.63 Å, change by between −0.13 and +0.03 Å.", "At a charge of 0 the defect can capture an electron from the conduction-band bottom, which frees 1.25 eV. The atoms then move, by 1.9 amu^½ Å in mass-weighted distance, and give 0.20 eV to phonons, so the emission peaks at 1.05 eV. Of that relaxation, 0.08 eV is the correction for the cell's size, mostly for the ions' polarisation beyond it. The motion and its forces are only those within the cell. By the forces that set off that motion, the phonons' mean energy is 32 meV, and so the Huang–Rhys factor is 6.5. That makes the band 0.19 eV wide at half its height in the cold, and 0.26 eV at 300 K. The two states' parabolas cross 1.3 eV up, which is the classical barrier to capture without light. Any error in HSE06's gap passes into these energies. Stiff modes rule the phonons' mean energy, so the Huang–Rhys factor is a lower bound. In our tests in GaN, this method's emission peaks were 0.15 to 0.9 eV too low.", "The energy at a charge of +1 turns on whether one of its orbitals shifts with a band edge from r²SCAN to HSE06, so neither that nor its levels are settled. Whether a charge more positive than 0 is stable isn't known, since that turns on an energy that this method can't give.", "These numbers aren't settled, and are only for information. With the Fermi level at the valence-band top, the formation energy came out at 2.06 eV at a charge of +3, 1.71 eV at +2 and 1.00 eV at +1. Counted from the valence-band top, the runs put the level (+1/0) at 0.21 eV.", "With the Fermi level less than 0.04 eV below the conduction-band bottom its energy is below zero, so it would form until it had pushed the Fermi level back."]}, "run_times": {"this_property": ["Our DFT code, r²SCAN single point (40 atoms, 3×3×3 k-mesh): 24 s on 4 vCPUs (Intel Xeon).", "Our DFT code, HSE06 single point (40 atoms, 2×2×2 k-mesh): 64 s on 32 vCPUs (Intel Xeon).", "Our DFT code, r²SCAN single point with band energies (40 atoms, 3×3×3 k-mesh, bands at 4 k-points): 10 s on 16 vCPUs (Intel Xeon).", "Our DFT code, r²SCAN DFPT Γ-point phonons, permittivity and Born charges with their ground state (40 atoms, 3×3×3 k-mesh, further k-points of its own for the field's response): 2.6 min on 16 vCPUs (AMD EPYC).", "pydefect, finite-size charge corrections, 34 runs: 2 to 3 s each on 4 vCPUs, summing to 80 s.", "Its runs, timed or not, include those on the perfect crystal, and any on an element, but not those behind its hull of competing phases."]}}